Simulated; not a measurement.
{"formula": "Zr6N", "space_group": "P-31m", "property": "surface energy and work function", "of": {"face": "(1 0 -1 0)", "termination": "2 Zr, with Zr2N at 1.60 Å beneath it as cut"}, "method": {"name": "r²SCAN on a slab", "program": "dft", "known_error": "In our r²SCAN tests, work functions were 0.2 eV too low on average and up to 0.7 (37 faces of 16 crystals), and five elements' mean surface energies within 21% of measurement; compounds' are untested."}, "notes": ["The surface stress is rough: in our test on one face of a metal, it went from 0.8 to 1.9 N/m with the mesh and the thickness.", "The cut breaks 40.8 Zr–Zr (3.26 to 3.32 Å) bonds per nm², for the two new faces together.", "The slab is bare and stoichiometric. A learned potential (PET-OMat) chose its cut and starting positions, from which r²SCAN relaxed it. A reconstruction may have been missed, and no other thickness was tried."], "structure": {"cell": {"a": 5.686, "c": 5.177}, "sites": [["Zr", "6k", 0.3255, 0, 0.2494], ["N", "1a", 0, 0, 0]], "relaxed_in": "r²SCAN", "starting_structure": "a calculated one, made by putting other elements into a structure from the Materials Project or the Crystallography Open Database and relaxing it with the learned potential PET-OMat", "slab": {"atoms": 21, "thickness_A": 14.8, "surface_cell": {"a": 5.18, "b": 5.69, "gamma": 90.0}}}, "values": {"surface_energy_J_per_m2": 1.69, "work_function_eV": 3.09, "tensile_surface_stress_averaged_over_directions_N_per_m": 2.3, "outer_atoms_move_out_from_slab_middle_A": {"Zr": -0.12}}, "ground_state": {"method": "r²SCAN", "program": "dft", "energy_above_hull_meV_per_atom": 18, "magnetic_order": "none"}, "run_times": {"this_property": ["The learned potential PET-OMat, first guess at the structure, which DFT may not use (7 atoms): 15 s on 4 vCPUs (AMD EPYC).", "The learned potential PET-OMat, screening and relaxations of candidate slabs, 4 runs (at most 112 atoms): from 35 s (1 face) to 2.4 min (13 faces) on 16 vCPUs, summing to 4.4 min.", "r²SCAN relaxation in a fixed cell (21 atoms, 49 k-points, cell with vacuum, 5 steps): 4 s on one H100 GPU.", "r²SCAN relaxation in a fixed cell (21 atoms, 49 k-points, cell with vacuum, 4 steps): 24 s on 4 vCPUs (AMD EPYC 9R45).", "r²SCAN single point, 4 runs: from 13 s (7 atoms, 1,300 k-points) to 2.5 min (21 atoms, 110 k-points, cell with vacuum) on 4 vCPUs, summing to 3.9 min.", "r²SCAN relaxation in a fixed cell (28 atoms, 35 k-points, cell with vacuum, 6 steps): 65 s on 16 vCPUs (AMD EPYC).", "r²SCAN single point (28 atoms, 80 k-points, cell with vacuum): 78 s on 16 vCPUs (Intel Xeon).", "r²SCAN single point (7 atoms, 1,520 k-points): 93 s on 4 vCPUs (Intel Xeon).", "Together these used 2.2 vCPU-hours and 4 s of an H100.", "These runs were for 3 cuts of its faces together."]}}